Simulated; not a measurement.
{"formula": "Ba3SrIr2O9", "space_group": "C2/c", "property": "magnetic ground state among collinear orders", "method": {"name": "r²SCAN", "program": "The DFT code, and the DFT code for spin–orbit coupling, in r²SCAN's locally collinear form", "known_error": "On insulators without a U in our tests, it told rightly whether a magnet has a net moment or is an antiferromagnet in 124 of 135, missed measured ordered moments by 0.4 μB on average, and gave an order to 9 of 22 that really have none. Its competing phases and elements may have used one too. Put on one zero, their energies agreed within 0.13 meV per atom in nine of ten, but about one magnetic run in fifty ended in another state."}, "notes": ["The moments are spins alone, and a site's is that within a sphere whose radius is about 0.4 of its atom's shortest bond. That holds only a third to three quarters of a 4d or 5d ion's spin.", "A label such as O1 counts that element's sites, in the structure's order.", "The values with spin–orbit coupling rest on a further run, with no atom moved and the spins started along c. All the others leave it out.", "The ground state's two gaps alone don't show whether spin–orbit coupling has inverted the bands.", "The magnetic orders were compared without spin–orbit coupling, which is strong on Ir, and can change which is lowest."], "caution": "Some of these results are doubtful; see the notes after them.", "values": {"magnetic_order": "antiferromagnetic", "kind_of_order_is_decided_in_this_method": true, "net_moment_μB_per_formula_unit": 0.0, "site_moments_μB": {"Ir": [0.35, -0.35], "O1": [0.12, -0.12], "O2": [0.06, -0.06], "O3": [0.07, -0.07], "O4": [0.05, -0.05], "O5": [0.12, -0.12]}, "with_spin_orbit": {"sizes_of_spin_moments_μB": {"Ir": 0.2}}, "without_it_on_the_same_k_points": {"sizes_of_spin_moments_μB": {"Ir": 0.35}}, "list_of_orders": [{"order": "the ground state's order (spins opposed in none of the Ir–Ir pairs at 2.52 Å, 4/5 at 5.99 Å and none at 6.02 Å)", "energy_meV_per_magnetic_atom": -9.3}, {"order": "spins opposed in none of the Ir–Ir pairs at 2.52 Å, all at 5.99 Å and none at 6.02 Å", "energy_meV_per_magnetic_atom": -9.0}, {"order": "parallel spins", "energy_meV_per_magnetic_atom": 0}, {"order": "spins opposed in none of the Ir–Ir pairs at 2.52 Å, 1/5 at 5.99 Å and none at 6.02 Å", "energy_meV_per_magnetic_atom": 3.8}, {"order": "spins opposed in all of the Ir–Ir pairs at 2.52 Å, 4/5 at 5.99 Å and none at 6.02 Å", "energy_meV_per_magnetic_atom": 5.1}]}, "structure": {"cell": {"a": 6.029, "b": 10.322, "c": 14.891, "beta": 92.95}, "sites": [["Ba", "4e", 0, 0.0098, 0.25], ["Ba", "8f", 0.0076, 0.3331, 0.5899], ["Sr", "4a", 0, 0, 0], ["Ir", "8f", 0.0229, 0.336, 0.1663], ["O", "4e", 0, 0.4912, 0.25], ["O", "8f", 0.0444, 0.1817, 0.095], ["O", "8f", 0.1784, 0.4083, 0.4239], ["O", "8f", 0.2311, 0.0904, 0.8933], ["O", "8f", 0.2287, 0.2613, 0.2649]], "relaxed_in": "r²SCAN", "starting_structure": "a calculated one from the Materials Project"}, "ground_state": {"method": "r²SCAN", "program": "The DFT code, and the DFT code for spin–orbit coupling, in r²SCAN's locally collinear form", "energy_above_hull_meV_per_atom": 13}, "notes_on_the_results": {"notes": ["By their coarse meshes of k-points, the list's energies can be several meV off.", "Spins are parallel out to 2.52 Å, and opposed in all of the Ir–Ir pairs at 5.98 Å and in none at 5.99 Å. The spins form alternating (100) layers, 3.0 Å apart.", "This is the lowest state found from ten collinear starts. The list's distances and energies, per Ir, are from rougher runs with fewer k-points, on the structure relaxed from parallel spins. With the two compared states relaxed and with the full k-points, this state lies 10.0 meV per Ir below parallel spins. The list leaves out further states, from +4.1 up.", "Without a U, the gap in r²SCAN of a compound with moments on an open d shell can be several times too narrow.", "By the formula's charges, its Ir has four 5d electrons, and in an octahedron spin–orbit coupling usually leaves such an ion with no moment (J = 0). So the real crystal may well have no moments on Ir, and no order of them. In our tests K₂OsBr₆ and Ba₂YIrO₆ kept their moments even with the coupling, though both are really non-magnetic (Warzanowski et al., doi:10.1103/PhysRevB.108.125120, 2023; and Hammerath et al., arXiv:1707.06027, 2017).", "The two runs' gaps are 0.20 eV with the coupling and 0.05 eV without it. With the coupling, single spins ended up to 86° from their starting order and axis, so its changes include that.", "With spin–orbit coupling, Ir's spin density can point many ways within each atom, and r²SCAN has no unique form for that. The run with it takes the locally collinear form, which follows the spin's direction at each point. The gap and Ir's spin can depend strongly on that choice, and on the code. The projected form, which is the DFT code's default and takes only the spin along one axis, tends to give narrower gaps, and the multicollinear form wider ones. None is known to be the most accurate.", "The integral of the spin density's size, whatever its direction, is 1.73 μB per formula unit with the coupling and 1.93 without it."]}}